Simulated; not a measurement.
{"formula": "BS", "space_group": "R-3m", "property": "Bader charges", "method": {"name": "r²SCAN+rVV10, with Bader's analysis of the density", "program": "our DFT code", "known_error": "In our tests on over 100 crystals, our DFT code's and VASP's mean charges of an element differed by 0.01 e in the median, and by about 0.3 e at most, in perchlorates, where our DFT code's match a calculation with all the electrons."}, "notes": ["A Bader charge is not an oxidation state: in a salt it's usually smaller, and in an alloy it also counts how the atoms share the space.", "Our own script averages the atoms' charges, and gives any maximum of the density on a bond between two like atoms of a non-metal or metalloid to those atoms.", "The remaining notes are on the crystal's structure and ground state.", "The gap in r²SCAN+rVV10 is typically 20 to 30% too narrow, by our tests."], "structure": {"cell": {"a": 3.05, "c": 20.446}, "sites": [["B", "6c", 0, 0, 0.0415], ["S", "6c", 0, 0, 0.251]], "relaxed_in": "r²SCAN+rVV10", "starting_structure": "a calculated one from the Open Quantum Materials Database"}, "values": {"mean_charges_e": {"B": 1.12, "S": -1.12}, "mean_basin_volumes_Å3": {"B": 5.1, "S": 22.4}}, "ground_state": {"method": "r²SCAN+rVV10", "program": "our DFT code", "energy_above_hull_meV_per_atom": 0, "magnetic_order": "none"}, "notes_on_the_results": {"notes": ["The remaining notes are on the crystal's structure and ground state.", "The crystal's relaxation began in space group C2/m with 4 atoms in the primitive cell, and ended within 0.03 Å of the higher symmetry of space group R-3m."]}, "run_times": {"this_property": ["Our DFT code, r²SCAN+rVV10 single point with Bader charges (4 atoms, 720 k-points): 10 s on 4 vCPUs (AMD EPYC)."]}}